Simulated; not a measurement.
{"formula": "LaCo2As2", "space_group": "P4/nmm", "property": "relaxed structure and formation energy", "method": {"name": "r²SCAN", "program": "dft", "known_error": "On magnetic metals in our tests, it missed measured formation enthalpies by 0.08 eV per atom and volumes by 2% on average. Its competing phases and elements may have used any of our builds. Put on one zero, their energies agreed within 0.13 meV per atom in nine of ten, but about one magnetic run in fifty ended in another state."}, "notes": ["A learned potential took the relaxation's first steps, and DFT finished it. No distortion of lower symmetry was looked for, except any that an order of spins or orbitals brings, so the crystal may be unstable against one.", "The hull is built from a list of measured and predicted phases of these elements, in the same method. Most of those were relaxed by a learned potential and then loosely by DFT, which in a few left the potential's cell as it was.", "In our tests the cohesive energies of 22 transition metals missed by 0.4 eV per atom on average, and a compound carries its elements' errors in proportion.", "The states at the Fermi level are averaged over about 0.1 eV.", "A label such as Co1 counts that element's sites, in the structure's order.", "r²SCAN puts the magnetic metals Cr, Fe and Co too low in energy beside many of their compounds, so one that has been made can seem unstable, most of all where that element is among its competing phases. In our tests, the formation energies of CoSb, Co₂P, Zr₂Co, HfCo₂, FeGe, FeSi and Cr₃Si lay about 0.1 to 0.2 eV per atom above measured ones, but those of Pt's alloys with Cr or Fe (CrPt₃, FePt, FePt₃ and Fe₃Pt) lay about as far below.", "r²SCAN can give a metal moments that are too large, or that the real one lacks, and can choose the wrong order."], "caution": "Some of these results are doubtful; see the notes after them.", "values": {"formation_energy_eV_per_atom": -0.733, "energy_above_hull_meV_per_atom": 85, "cohesive_energy_eV_per_atom": 4.56, "band_gap_eV": 0.0, "states_at_fermi_level_per_eV_per_atom": 0.53, "unenhanced_sommerfeld_coefficient_mJ_per_K2_per_mol_of_atoms": 1.25, "density_g_per_cm3": 8.09, "volume_Å3_per_atom": 16.7, "magnetic_order": "ferromagnetic", "kind_of_order_is_decided_in_this_method": false, "net_moment_μB_per_formula_unit": 0.98, "dimensions_of_bonding": 3, "is_polar": false, "nearest_neighbours_Å": {"Co–As": 2.35, "La–As": 3.15}, "neighbours": {"La": "8 As (4 at 3.15 and 4 at 3.19 Å) and 9 Co (4 at 3.17, 4 at 3.25 and 1 at 3.39 Å) [1 more As at 3.58 Å]", "Co1": "4 As at 2.43 Å, 4 Co at 2.98 Å and 4 La at 3.17 Å [CoAs₄ tetrahedron, angles 105 to 120°]", "Co2": "5 As (4 at 2.35 and 1 at 2.44 Å) and 5 La (4 at 3.25 and 1 at 3.39 Å) [distorted CoAs₅ square pyramid]", "As1": "4 Co at 2.35 Å and 4 La at 3.15 Å", "As2": "5 Co (4 at 2.43 and 1 at 2.44 Å) and 4 La at 3.19 Å"}, "lowest_mixture_of_other_formulas": [{"formula": "LaAs", "space_group": "Fm-3m", "share_of_atoms": 0.4, "formation_energy_eV_per_atom": -1.838, "structure_is_from": "the Materials Project"}, {"formula": "CoAs2", "space_group": "P2_1/c", "share_of_atoms": 0.3, "formation_energy_eV_per_atom": -0.277, "structure_is_from": "the Materials Project"}, {"formula": "Co", "share_of_atoms": 0.3}], "energy_above_that_mixture_meV_per_atom": 85}, "measured": ["Measured on La(CoAs)2 (I4/mmm): net moment 0.176 μB/atom (with 1.98 Co atoms per formula unit, at 10 K, from the magnetisation in a field, on a polycrystal).", "Measured on LaCo2As2 (I4/mmm): volume 17.21 Å³/atom (298 K, diffraction)."], "structure": {"origin_choice": 2, "cell": {"a": 4.212, "c": 9.411}, "sites": [["La", "2c", 0.25, 0.25, 0.2511], ["Co", "2a", 0.75, 0.25, 0], ["Co", "2c", 0.25, 0.25, 0.6111], ["As", "2b", 0.75, 0.25, 0.5], ["As", "2c", 0.25, 0.25, 0.8705]], "relaxed_in": "r²SCAN", "before_relaxation": {"source": "a calculated one from the Open Quantum Materials Database", "space_group": "P4/nmm", "origin_choice": 2, "cell": {"a": 4.204, "c": 9.488}, "sites": [["La", "2c", 0.25, 0.25, 0.2513], ["Co", "2a", 0.75, 0.25, 0], ["Co", "2c", 0.25, 0.25, 0.6149], ["As", "2b", 0.75, 0.25, 0.5], ["As", "2c", 0.25, 0.25, 0.8699]]}}, "notes_on_the_results": {"notes": ["Through its 8 As, La shares faces with 4 La and 5 Co, edges with 4 La and 4 Co, and corners with 4 La and 12 Co. Through its 4 As, Co1 shares edges with 4 La and 4 Co, and corners with 8 La and 8 Co (Co–As–Co 120°). Through its 5 As, Co2 shares faces with 5 La, edges with 4 Co, and corners with 4 La and 8 Co (Co–As–Co 120 to 127°).", "The formation energy is relative to double hcp La, ferromagnetic fcc Co (lower in r²SCAN than its usual form) and black As (not its usual form).", "Another structure of this formula, one from the Materials Project in space group I4/mmm, lies 26 meV per atom below the crystal. That structure has a formation energy of −0.759 eV per atom and 17.3 Å³ per atom, and is listed with 5 atoms in its primitive cell. On its own mesh of k-points, that structure's gap is zero in r²SCAN (a full calculation may find another magnetic order, and a gap that differs by about 1 eV). The Materials Project or the COD lists a sample in that space group.", "The relaxed crystal is itself among the listed phases, one built by analogy with a form of LaNi₂As₂.", "The magnetic order is undecided, since the lowest states are too close to rank with confidence."]}, "run_times": {"relaxation_and_ground_state": ["The learned potential PET-OMat, first guess at the structure, which DFT may not use (10 atoms): 7 s on 4 vCPUs (Intel Xeon).", "r²SCAN single point, 9 runs: from 10 s (10 atoms, 196 k-points, light settings) to 40 s (20 atoms, 98 k-points, spin-polarised, light settings) on 4 vCPUs (AMD EPYC), summing to 3.0 min.", "r²SCAN single point, 8 runs (spin-polarised): from 13 s (10 atoms, 576 k-points) to 53 s (40 atoms, 64 k-points, light settings) on 16 vCPUs (AMD EPYC), summing to 3.4 min.", "r²SCAN relaxation, 2 runs (spin-polarised): 17 s (10 atoms, 256 k-points, 5 steps) and 41 s (20 atoms, 147 k-points, 6 steps) on 16 vCPUs (AMD EPYC).", "r²SCAN single point with band energies (10 atoms, 576 k-points, bands at 144 k-points, spin-polarised): 21 s on 16 vCPUs (AMD EPYC).", "Together these used 88 vCPU-minutes."]}}